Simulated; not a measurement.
{"film": "amorphous In–Zn oxide (In:Zn = 1:5)", "defect": "one H in an oxygen vacancy", "method": "Plane-wave PAW DFT in VASP 6.6.1, with the potentials In_d, Ga_d_GW, Zn, O and H, at 450 eV, in a periodic amorphous cell of about 72 metal atoms, made self-consistent at the one k-point (¼, ¼, ¼). Each run begins with a rough one in PBEsol, which in a charged cell gives a BRMIX warning, as it starts from neutral atoms. Every run is a single point at a structure that r²SCAN relaxed in our DFT code, in a cell that a learned potential had quenched. A defect's structure is a minimum from a search about one site. It needn't be the lowest there, nor its charge the stable one. The cell has one defect for about 100 O, and a uniform background cancels any charge. Its O are matched to the perfect film's by the least movement, which also names any vacant site, and a distance from the defect is from the nearest of that site and its H. r²SCAN and LAK are meta-GGAs, and HSE06 is a screened hybrid. A quadrupole coupling, as NMR sees it, is C_Q = eQV_zz/h, where V_zz is the largest principal value in size of the electric field gradient at the nucleus, with the atoms at rest and no spin. η is that tensor's asymmetry, from 0 to 1, and near 1 the sign of C_Q means little. Q is 2.85783 for ²H, −25.58 for ¹⁷O, 772 for ¹¹⁵In, 107 for ⁷¹Ga and 122 for ⁶⁷Zn, in mb (Pyykkö, Mol. Phys. 116, 1328, 2018), the last good to 8%. The cores are frozen, so their polarisation is left out. The atoms described are any H, any hydroxyl's O, the nearest metal to any H on metal and, where electrons are trapped, the nearby metal or pair of metals whose spheres gain most s electrons in r²SCAN. Beside an H, those must also match the metals that hold the electrons in our DFT code. If that leaves no O or no metal, the most changed one is added, which is that within 4 Å whose 1s level the defect moves most, up or down. In, Ga and Zn count as bonded to O within 2.65, 2.35 and 2.5 Å, and to H within 2.45, 2.2 and 2.25, and H to O within 1.3.", "film's_making": "The film is modelled by 6 cubic, periodic and stoichiometric cells of 150 atoms, with no surface and no hydrogen of their own. A learned potential cooled each from a melt, at 30 K/ps from 1,900 to 700 K, at no pressure. Most compositions were cooled more slowly, but those like this one then tend to crystallise. 2 more of this film's cells were dropped for beginning to crystallise. r²SCAN relaxed the cells to zero pressure, though a cube keeps a shear stress of about 1 GPa, and aged them: it put a vacancy (neutral, and +2) or a proton at each O, or a hydride beside each metal atom, relaxed, undid that and relaxed again, and kept any form that was over 0.04 eV lower with no O–O or metal–metal bond. A wider search can still find lower ones. A sputtered or ALD film isn't made so, and its structure may differ.", "known_errors": "Against PySCF's r²SCAN with all electrons in 11 small molecules, the gradients at In, Ga and Zn were on average 10 to 12% too small with the usual potentials, and 2 to 4% with semicore ones, which free the next s and p shells. With either they were about 4% too small at O, and 3% too large at H. In four cells of amorphous InGaZnO₄, semicore potentials raised In's by 10%, Ga's by 9% and Zn's by 4%. No value here is corrected for that. In five defects' cells with the usual potentials, a cutoff of 600 eV or four k-points moved an element's in r²SCAN by under 1% on average. No larger cell was tried, and no second code has repeated a film.", "lab_check": "Against seven measured couplings of Zn, Ga and O in crystalline oxides and hydroxides, r²SCAN's median miss was 20%, which misses our bar of 15%, LAK's 20% and HSE06's 18%. r²SCAN's were 20 to 26% too small at three Ga, 43% at the one Zn, and up to 17% too large at three O. With semicore potentials, which we tried afterwards, its median miss was 18%. We found none at In or H, or in a film.", "series": "Quadrupole couplings: single H atoms in oxygen vacancies in amorphous In–Zn oxide (In:Zn = 1:5)", "cell": {"name": "cell 1, site 129", "atoms_with_no_defect": "In12 Zn60 O78", "side_Å": 12.31, "film's_density_g/cm³": 5.92}, "charge": "+1", "hydrogen_is": "H on metal", "metals_about_the_vacant_site_in_the_perfect_film": "Zn4", "atoms_within_4_Å_of_the_defect_or_described_below,_by_their_numbers_in_this_cell,_xyz_in_Å": "the vacant site: 0.47 0.31 0.53; H 149: 0.00 0.00 0.00; Zn 20: -1.25 0.92 -0.60; Zn 67: 0.07 -1.81 0.09; Zn 56: 2.32 0.03 -0.24; O 146: 2.44 1.91 0.44; O 93: 2.02 -1.79 0.41; Zn 46: 2.03 1.46 2.31; O 117: -1.37 1.62 2.28; O 124: -2.39 -0.49 -1.49; O 103: -1.65 -2.31 0.80; O 73: 1.99 0.03 -2.19; O 79: -0.53 2.14 -2.04; O 81: 2.44 -0.25 3.06; O 125: 0.28 -2.92 -1.64; Zn 17: 0.65 1.04 -3.18; Zn 18: -1.46 -1.60 -2.67; O 75: -2.88 1.91 -0.16; O 91: 0.22 -2.20 3.01; Zn 31: 1.45 -1.79 -2.78; Zn 51: 2.28 -2.28 2.30; Zn 30: -1.85 3.09 1.12; Zn 50: -3.14 -1.88 -0.30; O 72: -0.11 -0.74 -3.70; Zn 43: 2.76 2.62 -1.43; Zn 19: -1.73 -2.00 2.85; Zn 21: 0.94 -0.90 4.23; Zn 39: -0.53 2.25 3.82", "about_this_form": ["The film doesn't go back once this defect is undone, so its changes include a lasting rearrangement."], "nuclei": [{"nucleus": "²H of atom 149", "is": "an H on metal", "neighbours_(and_how_many_O_each_metal_has)": "Zn at 1.66 Å (3 O), Zn at 1.81 Å (3 O); nearest O at 2.73 and 2.86 Å", "C_Q_MHz": {"r²SCAN": 0.055, "LAK": 0.057, "HSE06": 0.057}, "η": {"r²SCAN": 0.43, "LAK": 0.43, "HSE06": 0.44}}, {"nucleus": "¹⁷O of atom 125", "is": "the most changed O within 4 Å", "neighbours_(and_how_many_O_each_metal_has)": "Zn at 1.99 Å (4 O), Zn at 2.03 Å (4 O), Zn at 2.06 Å (3 O), Zn at 2.15 Å (4 O), Zn at 2.41 Å (4 O)", "from_the_defect_Å": 3.36, "in_the_perfect_film": "Zn at 1.94 Å (4 O), Zn at 1.96 Å (4 O), Zn at 2.01 Å (4 O), Zn at 2.14 Å (4 O)", "moved_from_there_Å": 0.24, "in_the_perfect_film_in_r²SCAN": {"C_Q_MHz": -2.06, "η": 0.64}, "C_Q_MHz": {"r²SCAN": 2.25, "LAK": 2.08, "HSE06": 2.37}, "η": {"r²SCAN": 0.69, "LAK": 0.71, "HSE06": 0.67}}, {"nucleus": "⁶⁷Zn of atom 20", "is": "the nearest metal to an H on metal", "neighbours": "O at 1.96, 2.02 and 2.03 Å; H at 1.66 Å; nearest metal Zn at 2.83 Å", "from_the_defect_Å": 1.66, "in_the_perfect_film": "O at 2.00, 2.00, 2.02 and 2.05 Å; nearest metal Zn at 2.76 Å", "moved_from_there_Å": 0.19, "in_the_perfect_film_in_r²SCAN": {"C_Q_MHz": -14.8, "η": 0.4}, "C_Q_MHz": {"r²SCAN": -18.7, "LAK": -19.1, "HSE06": -19.7}, "η": {"r²SCAN": 0.89, "LAK": 0.89, "HSE06": 0.84}}], "other_atoms_within_4_Å": {"columns": "the atom (and its neighbours), its distance from the defect in Å, C_Q in MHz in the perfect film in r²SCAN, the same here in r²SCAN, LAK and HSE06, and η here in r²SCAN", "rows": ["Zn 67 (3 O and 1 H, was 4 O) 1.81 -20.4 -25.5 -25.8 -26.4 0.83", "Zn 56 (4 O, was 5 O) 2.03 23.0 14.5 14.9 15.0 0.87", "O 146 (Zn4, was Zn5) 2.54 -1.97 5.99 5.57 6.20 0.38", "O 93 (Zn4, was Zn5) 2.62 -1.85 3.20 3.02 3.29 0.55", "Zn 46 (3 O, was 4 O) 2.64 -20.7 48.3 49.4 49.0 0.10", "O 117 (Zn3) 2.86 2.97 2.90 2.75 2.98 0.43", "O 124 (InZn3) 2.86 2.61 -2.30 -2.15 -2.44 0.85", "O 103 (Zn4) 2.95 -2.50 -2.03 -1.98 -2.06 0.57", "O 73 (Zn4) 2.96 -1.75 2.03 1.98 2.04 0.92", "O 79 (InZn3) 3.01 -1.76 -1.63 -1.51 -1.74 0.49", "O 81 (InZn3) 3.25 1.98 3.28 3.14 3.40 0.49", "Zn 17 (4 O) 3.41 15.7 16.0 16.3 16.2 0.93", "Zn 18 (4 O) 3.44 23.9 47.9 48.7 48.3 0.17", "O 75 (InZn3) 3.46 5.83 5.62 5.21 5.90 0.27", "O 91 (InZn3) 3.54 -0.78 3.60 3.41 3.71 0.22", "Zn 31 (4 O) 3.61 30.3 23.3 23.9 23.7 0.31", "Zn 51 (5 O, was 4 O) 3.62 -17.9 -14.5 -14.7 -14.9 0.52", "Zn 30 (4 O) 3.66 23.9 23.9 24.3 24.3 0.59", "Zn 50 (4 O) 3.67 -19.4 18.9 19.1 19.4 0.93", "O 72 (InZn3) 3.78 -2.34 -2.28 -2.13 -2.44 0.77", "Zn 43 (4 O) 3.80 20.9 15.5 15.8 16.0 0.87", "Zn 19 (4 O) 3.89 -25.0 -23.8 -24.1 -25.2 0.12", "Zn 21 (4 O) 3.92 -19.2 -20.1 -20.4 -21.1 0.50", "Zn 39 (4 O) 3.95 -13.1 -21.1 -21.2 -22.2 0.84"]}, "run_times": ["r²SCAN ground state, with core levels and field gradients, in VASP, 2 runs (150 atoms): 379 to 479 s each on 16 vCPUs (AMD EPYC, Intel Xeon).", "LAK ground state, with core levels and field gradients, in VASP (150 atoms): 631 s on 16 vCPUs (Intel Xeon).", "HSE06 ground state, with core levels and field gradients, in VASP (150 atoms): 1,804 s on 16 vCPUs (Intel Xeon)."]}